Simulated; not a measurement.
{"formula": "SrCaLaBiO6", "space_group": "P-4n2", "property": "effective masses", "method": {"name": "r²SCAN without spin–orbit coupling or phonons, as the bare bands' conductivity masses, averaged over each edge's carriers at 300 K", "program": "The DFT code and BoltzTraP2 26.3.1", "known_error": "We have no test on bands as narrow as its holes', whose masses depend strongly on the functional, and whose real carriers often hop as small polarons, while in our tests the electrons' masses of 12 semiconductors were 8% off HSE06's."}, "notes": ["A carrier's mass is the harmonic mean over directions.", "The distance to the next band is the least at one k-point, among the states within 0.1 eV of the edge.", "Spin–orbit coupling on its heavy atoms can change the masses markedly.", "The remaining notes are on the crystal's structure and ground state.", "The gap in r²SCAN is typically 20 to 30% too narrow, by our tests."], "values": {"electron_mass_mₑ": 0.62, "electron_masses_by_direction_mₑ": {"in the ab plane": 0.71, "along c": 0.5}, "electron_density_of_states_mass_mₑ": 0.6, "effective_density_of_conduction_states_at_300_K_per_cm3": 1.2e+19, "conduction_bottom_at": "Γ", "distance_to_the_next_conduction_band_eV": 0.48, "hole_mass_mₑ": 4.5, "hole_masses_by_direction_mₑ": {"in the ab plane": 3.7, "along c": 7.9}, "hole_density_of_states_mass_mₑ": 14, "effective_density_of_valence_states_at_300_K_per_cm3": 1.3e+21, "valence_top_at": "Γ", "distance_to_the_next_valence_band_eV": 0.0}, "structure": {"cell": {"a": 5.896, "c": 8.542}, "sites": [["Sr", "2c", 0, 0.5, 0.25], ["Ca", "2a", 0, 0, 0], ["La", "2d", 0, 0.5, 0.75], ["Bi", "2b", 0, 0, 0.5], ["O", "4e", 0, 0, 0.2578], ["O", "8i", 0.1598, 0.3159, 0.5117]], "relaxed_in": "r²SCAN", "starting_structure": "a calculated one from the Alexandria database"}, "ground_state": {"method": "r²SCAN", "program": "dft", "energy_above_hull_meV_per_atom": 88, "magnetic_order": "none"}, "notes_on_the_results": {"notes": ["Two bands meet at the valence top, to within 5 meV.", "The remaining notes are on the crystal's structure and ground state.", "The crystal lies 88 meV per atom above another structure of this formula, one from the Materials Project in space group Pc."]}, "run_times": {"this_property": ["r²SCAN single point with band energies (20 atoms, 36 k-points, bands at 30 k-points): 45 s on 4 vCPUs (Intel Xeon).", "r²SCAN single point with band energies, 4 runs (20 atoms, 36 k-points): from 15 s (bands at 242 k-points) to 77 s (bands at 320 k-points) on 16 vCPUs, summing to 2.9 min.", "BoltzTraP2, band interpolation and Boltzmann transport (20 atoms, 10 bands, 456 irreducible k-points): 6 s on 4 vCPUs (Intel Xeon).", "Together these used 49 vCPU-minutes."]}}